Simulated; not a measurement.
{"formula": "Mg6MnS8", "space_group": "Fm-3m", "property": "effective masses", "method": {"name": "r²SCAN without spin–orbit coupling or phonons, as the bare bands' conductivity masses, averaged over each edge's carriers at 300 K", "program": "The DFT code and BoltzTraP2 26.3.1", "known_error": "We have no test on magnets, whose masses depend strongly on the functional."}, "notes": ["The distance to the next band is the least at one k-point, among the states within 0.1 eV of the edge.", "The masses are averaged over magnetic domains.", "The moments are held in their order, which a real crystal may have lost at 300 K. Another order, even of nearly the same energy, can halve or double a heavy mass.", "The remaining notes are on the crystal's structure and ground state.", "r²SCAN can choose the wrong magnetic order, or give one to a crystal that really has none."], "caution": "The crystal's structure or ground state is in some doubt; see the notes after the results.", "values": {"electron_mass_mₑ": 0.81, "electron_density_of_states_mass_mₑ": 0.8, "effective_density_of_conduction_states_at_300_K_per_cm3": 1.8e+19, "distance_to_the_next_conduction_band_of_its_spin_eV": 0.39, "hole_mass_mₑ": 1.4, "hole_density_of_states_mass_mₑ": 5.1, "effective_density_of_valence_states_at_300_K_per_cm3": 2.8e+20, "distance_to_the_next_valence_band_of_its_spin_eV": 0.0}, "structure": {"cell": {"a": 10.321}, "sites": [["Mg", "24d", 0, 0.25, 0.25], ["Mn", "4a", 0, 0, 0], ["S", "8c", 0.25, 0.25, 0.25], ["S", "24e", 0.2322, 0, 0]], "relaxed_in": "r²SCAN", "starting_structure": "a calculated one, made by putting other elements into a structure from the Materials Project or the Crystallography Open Database and relaxing it with the learned potential PET-OMat"}, "ground_state": {"method": "r²SCAN", "program": "dft", "energy_above_hull_meV_per_atom": 14, "magnetic_order": "antiferromagnetic"}, "notes_on_the_results": {"notes": ["Three bands of one spin meet at the valence top.", "The magnetic cell is twice as large as the crystal's primitive cell. That folds the bands, so the next band can be the same one, brought from another wavevector.", "The remaining notes are on the crystal's structure and ground state.", "Without a U, the gap in r²SCAN of a compound with moments on an open d shell can be several times too narrow."]}, "run_times": {"this_property": ["r²SCAN single point with band energies, 7 runs (30 atoms, 108 k-points, spin-polarised): from 15 s (bands at 1 k-point) to 80 s (bands at 260 k-points) on 16 vCPUs (AMD EPYC), summing to 6.4 min.", "BoltzTraP2, band interpolation and Boltzmann transport (30 atoms, 14 bands, 594 irreducible k-points): 12 s on 4 vCPUs (AMD EPYC).", "Together these used 1.7 vCPU-hours."]}}